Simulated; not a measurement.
{"formula": "NaNdGa4Se8", "space_group": "Fddd", "property": "effective masses", "method": {"name": "r²SCAN+rVV10 without spin–orbit coupling or phonons, as the bare bands' conductivity masses, averaged over each edge's carriers at 300 K", "program": "Our DFT code and BoltzTraP2 26.3.1", "known_error": "We have no test with 4f electrons in the core, and in our tests against HSE06 with spin–orbit coupling, r²SCAN's mean masses were 8% off for the electrons of 12 semiconductors and 13% off for the holes of nine, which were mostly too light."}, "notes": ["A carrier's mass is the harmonic mean over directions.", "The distance to the next band is the least at one k-point, among the states within 0.1 eV of the edge.", "Real 4f levels, which are left out, can lie within the gap, and then take the place of a band edge.", "The remaining notes are on the crystal's structure and ground state.", "Nd is calculated as trivalent, with its 4f electrons held in the core, so their moment and levels are left out. Its PAW file is pslibrary's, regenerated with an added f projector that was set by agreement with VASP.", "The gap in r²SCAN+rVV10 is typically 20 to 30% too narrow, by our tests."], "structure": {"origin_choice": 2, "cell": {"a": 12.702, "b": 21.033, "c": 21.042}, "sites": [["Na", "16f", 0.125, 0.3717, 0.125], ["Nd", "8a", 0.125, 0.125, 0.125], ["Nd", "8b", 0.125, 0.125, 0.625], ["Ga", "32h", 0.0844, 0.2506, 0.305], ["Ga", "32h", 0.1241, 0.2525, 0.7601], ["Se", "32h", 0.0024, 0.0024, 0.1577], ["Se", "32h", 0.0026, 0.0875, 0.0017], ["Se", "32h", 0.005, 0.0871, 0.5018], ["Se", "32h", 0.0154, 0.2512, 0.5843]], "relaxed_in": "r²SCAN+rVV10", "starting_structure": "a measured one from the Crystallography Open Database"}, "values": {"electron_mass_mₑ": 0.61, "electron_masses_by_direction_mₑ": {"along b": 0.46, "along a": 0.52, "along c": 1.2}, "electron_density_of_states_mass_mₑ": 0.68, "effective_density_of_conduction_states_at_300_K_per_cm3": 1.4e+19, "conduction_bottom_at": "Γ", "distance_to_the_next_conduction_band_eV": 0.45, "hole_mass_mₑ": 1.0, "hole_masses_by_direction_mₑ": {"along a": 0.78, "along b": 0.8, "along c": 2.2}, "hole_density_of_states_mass_mₑ": 2.1, "effective_density_of_valence_states_at_300_K_per_cm3": 7.6e+19, "valence_top_at": "Γ", "distance_to_the_next_valence_band_eV": 0.0}, "ground_state": {"method": "r²SCAN+rVV10", "program": "our DFT code", "energy_above_hull_meV_per_atom": 1, "magnetic_order_without_4f_moments": "none"}, "run_times": {"this_property": ["Our DFT code, r²SCAN+rVV10 single point with band energies, 7 runs (56 atoms, 2×2×2 k-mesh): from 29 s (bands at 1 k-point) to 18 min (bands at 320 k-points) on 16 vCPUs (Intel Xeon), summing to 54 min.", "BoltzTraP2, band interpolation and Boltzmann transport (56 atoms, 12 bands, 527 irreducible k-points): 7 s on 4 vCPUs (AMD EPYC).", "Together these used 15 vCPU-hours."]}}